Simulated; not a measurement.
{"formula": "MgSe", "space_group": "P6_3mc", "property": "point defect", "of": {"defect": "F on Se's site"}, "method": {"name": "DD-RSH-CAM supercell at one k-point, with the atoms held where r²SCAN+rVV10 left them after a search in PBEsol, and corrected for its size", "program": "VASP 6.6.1, with our DFT code for the band gap and the permittivities, and pydefect 0.10.1 for the correction", "known_error": "Seventeen donors' levels were 0.19 eV from measured ones on average, but the six deeper than 0.1 eV were 0.4 off and the worst 1.7."}, "notes": ["Charges from +1 to −1 were calculated, in a supercell of 48 atoms whose images lie 10.8 Å apart. There, at one mean-value k-point, away from Γ, VASP relaxed nine defect structures with PBEsol, and then, with r²SCAN+rVV10, the best at each charge that the defect held. A relaxation stops, often at its first step in the second functional, once it is predicted to gain under 4 meV more in the first or 8 meV in the second, and that gain is counted. One that runs out of steps may have up to 50 meV left. The size correction (after Kumagai and Oba) uses a static permittivity of 6.5 to 7.0 by axis.", "Only the nearest neighbours are listed, so longer bonds may be left out.", "The remaining notes are on the crystal's structure and ground state.", "A real form can lie above another if it is made at high pressure or temperature. DFT can also misrank two forms, as r²SCAN puts rutile above anatase, and hcp Co above bcc.", "The gap in r²SCAN+rVV10 is typically 20 to 30% too narrow, by our tests."], "structure": {"cell": {"a": 4.208, "c": 6.791}, "sites": [["Mg", "2b", "1/3", "2/3", 0], ["Se", "2b", "1/3", "2/3", 0.3787]], "relaxed_in": "r²SCAN+rVV10", "starting_structure": "a calculated one from the Materials Project"}, "values": {"host_band_gap_eV": 4.63, "stable_charges": [1, 0, -1], "transition_levels": [{"charges": "+1/0", "above_valence_band_eV": 3.62, "below_conduction_band_eV": 1.01}, {"charges": "0/-1", "above_valence_band_eV": 3.89, "below_conduction_band_eV": 0.74}]}, "ground_state": {"method": "r²SCAN+rVV10", "program": "our DFT code", "energy_above_hull_meV_per_atom": 19, "magnetic_order": "none"}, "notes_on_the_results": {"notes": ["VASP then ran DD-RSH-CAM on three of the defect's structures and on the perfect cell, with the atoms held. Those are the states that were stable in r²SCAN or might become so, and the hybrid hasn't tested any other charge. The valence-band top is the perfect cell's highest level, moved by r²SCAN's step from its k-point to the true top, and the gap of 4.6 eV is DD-RSH-CAM's by our DFT code. DD-RSH-CAM's share of exact exchange falls from 100% at short range to 24% at long range, which is the inverse of the crystal's electronic permittivity, and is half way between at 0.4 Å.", "As the Fermi level rises through the gap, the defect's charge goes from +1 to 0, then −1. (+1/0) lies 3.62 eV above the valence-band top and 1.01 eV below the conduction-band bottom. (0/−1) lies 3.89 eV above the valence-band top and 0.74 eV below the conduction-band bottom.", "Counting from the valence-band top, the study from r²SCAN+rVV10's energies, in HSE06's gap of 3.7 eV, has (+1/0) at 2.86 eV; (0/−1) at 3.23 eV. That puts (+1/0) 0.82 eV and (0/−1) 0.46 eV below HSE06's conduction-band bottom.", "At a charge of +1, it has 3 Mg at 2.15 Å, where Se had 4 Mg at 2.57 Å, and lies 0.7 Å off the site, and one Mg atom has moved 0.8 Å away from the defect's site. At a charge of 0, with one unpaired electron and 35% of the atoms' spin on one Mg and one F, it has 3 Mg at 2.07 to 2.10 Å, where Se had 4 Mg at 2.57 Å, and lies 0.9 Å off the site. At a charge of −1, it has 3 Mg at 2.04 to 2.07 Å, where Se had 4 Mg at 2.57 Å, and lies 1.4 Å off the site.", "The remaining notes are on the crystal's structure and ground state.", "The crystal lies 19 meV per atom above another structure of this formula, a measured one (COD 9008673) in space group Fm-3m."]}, "run_times": {"this_property": ["Our DFT code, r²SCAN DFPT permittivity and Born charges with their ground state (4 atoms, 144 k-points, 144-point k-mesh for the field's response in a reduced basis): 90 s on 4 vCPUs (Intel Xeon).", "Our DFT code, RPA@r²SCAN dielectric matrix at one q-point with its ground state (4 atoms, 2×2×2 k-mesh, 935 empty bands, 150 eV screening cutoff): 5 s on 16 vCPUs (AMD EPYC).", "Our DFT code, DD-RSH-CAM single point (4 atoms, 75 k-points): 6 s on 16 vCPUs (AMD EPYC).", "Our DFT code, DD-RSH-CAM's screened stand-in single point with band energies (4 atoms, 75 k-points, bands at 1 k-point): 8 s on 16 vCPUs (AMD EPYC).", "Our DFT code, r²SCAN single point, 2 runs (4 atoms): 3 s (144 k-points) and 4 s (486 k-points) on 4 vCPUs (AMD EPYC).", "Our DFT code, r²SCAN single point with band energies, 3 runs (4 atoms): from 2 s (144 k-points, bands at 3 k-points) to 5 s (144 k-points, bands at 64 k-points) on 4 vCPUs (AMD EPYC), summing to 10 s.", "Our DFT code, HSE06 single point with band energies (4 atoms, 75 k-points, bands at 1 k-point): 11 s on 16 vCPUs (Intel Xeon).", "Our DFT code, r²SCAN DFPT Γ-point phonons, permittivity and Born charges with their ground state (4 atoms, 144 k-points, 144-point k-mesh for the field's response in a reduced basis): 48 s on 4 vCPUs (AMD EPYC).", "pydefect, finite-size charge corrections, 10 runs: 2 to 3 s each on 4 vCPUs, summing to 22 s.", "Its runs, timed or not, include those on the perfect crystal, and the semilocal search for the defect's structures."]}}